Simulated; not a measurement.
{"series": "The ions of MCp(CO)(OH2), in the gas", "what_changes": "the central atom, M", "about": "These values are gathered from the members' own records, and the series may have further members that aren't given here. A pair of members is compared in the methods that have both. The methods disagree on it if two put it in opposite orders, each by more than any stated margin, and it's otherwise too close to tell if one is within that margin. Signs are counted likewise. A percentage is null where the mean size is within the margin. Agreement between methods doesn't show that they're right.", "quantities": [{"quantity": "the vertical ionisation energy, in eV", "methods_and_checks": ["Single points in PySCF, in a triple-zeta basis with diffuse functions (quadruple zeta for CCSD(T)), on ωB97X-D3(BJ) structures, with a shared spin–orbit shift and, unless the value is vertical, zero-point energy. A member may never have been made. The check that follows covers only the members that are marked as within it. On 24 measured vertical ionisation energies of transition metals' compounds (d⁰ and d¹⁰ halides and oxides, metallocenes and two carbonyls), ωB97M-V is off by a mean of 0.22 eV (2.3%), which passes the limit of 5% that was set beforehand, as do its trends."], "members": [{"member": "MnCp(CO)(OH2)", "note": "The methods disagree on the spin of MnCp(CO)(OH2): the triplet is lower in r²SCAN-D4, by up to 0.25 eV. The relaxed MnCp(CO)(OH2) is taken as the quintet in every method. In the reference determinant of B2GP-PLYP-D3(BJ), MnCp(CO)(OH2) is a mixture of spins (⟨S²⟩ is 6.77, against 6.00 for a pure quintet), which makes B2GP-PLYP-D3(BJ) less sure.", "ωB97M-V": 6.03, "PBE0-D3(BJ)": 6.06, "r²SCAN-D4": 6.13, "B2GP-PLYP-D3(BJ)": 5.76}, {"member": "CoCp(CO)(OH2)", "note": "The methods disagree on the spin of CoCp(CO)(OH2): the singlet is lower in B2GP-PLYP-D3(BJ), by up to 0.37 eV. The relaxed CoCp(CO)(OH2) is taken as the triplet in every method. In ωB97M-V, CoCp(CO)(OH2)⁺ at the neutral's structure is a mixture of spins (⟨S²⟩ is 0.94, against 0.75 for a pure doublet), and no energy is corrected for that. Its own record has more doubts.", "ωB97M-V": 6.71, "PBE0-D3(BJ)": 6.76, "r²SCAN-D4": 6.63, "B2GP-PLYP-D3(BJ)": 6.68}, {"member": "RhCp(CO)(OH2)", "ωB97M-V": 6.59, "PBE0-D3(BJ)": 6.52, "r²SCAN-D4": 6.48, "B2GP-PLYP-D3(BJ)": 6.64}, {"member": "IrCp(CO)(OH2)", "ωB97M-V": 6.43, "PBE0-D3(BJ)": 6.38, "r²SCAN-D4": 6.34, "B2GP-PLYP-D3(BJ)": 6.49}], "agreement": {"margin": 0.05, "all methods": {"on_each_member's_sign": {"agree": 4, "disagree": 0}, "on_each_pair's_order": {"agree": 5, "disagree": 0, "too_close_to_tell": 1}}, "PBE0-D3(BJ) against ωB97M-V": {"on_each_member's_sign": {"agree": 4, "disagree": 0}, "on_each_pair's_order": {"agree": 6, "disagree": 0}, "mean_difference": -0.01, "mean_absolute_difference_as_percent_of_the_mean_size": 0.8, "mean_absolute_difference_in_changes_between_members_as_percent_of_their_mean_size": 20.0}, "r²SCAN-D4 against ωB97M-V": {"on_each_member's_sign": {"agree": 4, "disagree": 0}, "on_each_pair's_order": {"agree": 6, "disagree": 0}, "mean_difference": -0.045, "mean_absolute_difference_as_percent_of_the_mean_size": 1.5, "mean_absolute_difference_in_changes_between_members_as_percent_of_their_mean_size": 29.1}, "B2GP-PLYP-D3(BJ) against ωB97M-V": {"on_each_member's_sign": {"agree": 4, "disagree": 0}, "on_each_pair's_order": {"agree": 5, "disagree": 0, "too_close_to_tell": 1}, "mean_difference": -0.0475, "mean_absolute_difference_as_percent_of_the_mean_size": 1.6, "mean_absolute_difference_in_changes_between_members_as_percent_of_their_mean_size": 48.6}}}, {"quantity": "the adiabatic ionisation energy, in eV", "methods_and_checks": ["Single points in PySCF, in a triple-zeta basis with diffuse functions (quadruple zeta for CCSD(T)), on ωB97X-D3(BJ) structures, with a shared spin–orbit shift and, unless the value is vertical, zero-point energy. A member may never have been made. Each ion has the lowest form that any start reached. Other isomers weren't searched for, and may lie lower. The check that follows covers only the members that are marked as within it. On 23 measured adiabatic ionisation energies of transition metals' compounds (small oxides, carbonyls, Cp compounds and three monofluorides), ωB97M-V is off by a mean of 0.22 eV (2.9%), which passes the limit of 5% that was set beforehand, as do its trends."], "members": [{"member": "MnCp(CO)(OH2)", "note": "The methods disagree on the spin of MnCp(CO)(OH2): the triplet is lower in r²SCAN-D4, by up to 0.25 eV. The relaxed MnCp(CO)(OH2) is taken as the quintet in every method. In the reference determinant of B2GP-PLYP-D3(BJ), MnCp(CO)(OH2) is a mixture of spins (⟨S²⟩ is 6.77, against 6.00 for a pure quintet), which makes B2GP-PLYP-D3(BJ) less sure.", "ωB97M-V": 5.43, "PBE0-D3(BJ)": 5.59, "r²SCAN-D4": 5.88, "B2GP-PLYP-D3(BJ)": 5.18}, {"member": "CoCp(CO)(OH2)", "note": "The methods disagree on the spin of CoCp(CO)(OH2): the singlet is lower in B2GP-PLYP-D3(BJ), by up to 0.37 eV. The relaxed CoCp(CO)(OH2) is taken as the triplet in every method. In the reference determinant of B2GP-PLYP-D3(BJ), CoCp(CO)(OH2) is a mixture of spins (⟨S²⟩ is 2.46, against 2.00 for a pure triplet), which makes B2GP-PLYP-D3(BJ) less sure. Its own record has more doubts.", "ωB97M-V": 6.14, "PBE0-D3(BJ)": 6.24, "r²SCAN-D4": 6.12, "B2GP-PLYP-D3(BJ)": 6.01}, {"member": "RhCp(CO)(OH2)", "ωB97M-V": 6.22, "PBE0-D3(BJ)": 6.23, "r²SCAN-D4": 6.29, "B2GP-PLYP-D3(BJ)": 6.39}, {"member": "IrCp(CO)(OH2)", "ωB97M-V": 6.16, "PBE0-D3(BJ)": 6.2, "r²SCAN-D4": 6.24, "B2GP-PLYP-D3(BJ)": 6.33}], "agreement": {"margin": 0.05, "all methods": {"on_each_member's_sign": {"agree": 4, "disagree": 0}, "on_each_pair's_order": {"agree": 3, "disagree": 0, "too_close_to_tell": 3}}, "PBE0-D3(BJ) against ωB97M-V": {"on_each_member's_sign": {"agree": 4, "disagree": 0}, "on_each_pair's_order": {"agree": 3, "disagree": 0, "too_close_to_tell": 3}, "mean_difference": 0.0775, "mean_absolute_difference_as_percent_of_the_mean_size": 1.3, "mean_absolute_difference_in_changes_between_members_as_percent_of_their_mean_size": 21.3}, "r²SCAN-D4 against ωB97M-V": {"on_each_member's_sign": {"agree": 4, "disagree": 0}, "on_each_pair's_order": {"agree": 4, "disagree": 0, "too_close_to_tell": 2}, "mean_difference": 0.145, "mean_absolute_difference_as_percent_of_the_mean_size": 2.6, "mean_absolute_difference_in_changes_between_members_as_percent_of_their_mean_size": 59.4}, "B2GP-PLYP-D3(BJ) against ωB97M-V": {"on_each_member's_sign": {"agree": 4, "disagree": 0}, "on_each_pair's_order": {"agree": 5, "disagree": 0, "too_close_to_tell": 1}, "mean_difference": -0.01, "mean_absolute_difference_as_percent_of_the_mean_size": 3.0, "mean_absolute_difference_in_changes_between_members_as_percent_of_their_mean_size": 65.3}}}, {"quantity": "the adiabatic electron affinity, in eV", "methods_and_checks": ["Single points in PySCF, in a triple-zeta basis with diffuse functions (quadruple zeta for CCSD(T)), on ωB97X-D3(BJ) structures, with a shared spin–orbit shift and, unless the value is vertical, zero-point energy. A member may never have been made. Each ion has the lowest form that any start reached. Other isomers weren't searched for, and may lie lower. The check that follows covers only the members that are marked as within it. On 36 measured adiabatic electron affinities of transition metals' compounds (mostly oxides and carbonyls, with only two halides), ωB97M-V is off by a mean of 0.20 eV (9.8%), which passes the limit of 12% that was set beforehand, as do its trends."], "members": [{"member": "MnCp(CO)(OH2)", "note": "MnCp(CO)(OH2)⁻ has 1 stretched or broken Mn–O bond (3.88 Å). Without the long bond, its pieces are C6H5MnO (Hirshfeld charge -0.90) and OH2 (Hirshfeld charge -0.10). So this value isn't comparable with an intact ion's. The methods disagree on the spin of MnCp(CO)(OH2): the triplet is lower in r²SCAN-D4, by up to 0.25 eV. The relaxed MnCp(CO)(OH2) is taken as the quintet in every method. In the reference determinant of B2GP-PLYP-D3(BJ), MnCp(CO)(OH2) is a mixture of spins (⟨S²⟩ is 6.77, against 6.00 for a pure quintet), which makes B2GP-PLYP-D3(BJ) less sure. Its own record has more doubts.", "ωB97M-V": 0.68, "PBE0-D3(BJ)": 0.86, "r²SCAN-D4": 1.17, "B2GP-PLYP-D3(BJ)": 0.64}, {"member": "CoCp(CO)(OH2)", "note": "CoCp(CO)(OH2)⁻ has 1 stretched or broken Co–O bond (3.51 Å). Without the long bond, its pieces are C6H5CoO (Hirshfeld charge -0.91) and OH2 (Hirshfeld charge -0.09). So this value isn't comparable with an intact ion's. The methods disagree on the spin of CoCp(CO)(OH2): the singlet is lower in B2GP-PLYP-D3(BJ), by up to 0.37 eV. The relaxed CoCp(CO)(OH2) is taken as the triplet in every method. In the reference determinant of B2GP-PLYP-D3(BJ), CoCp(CO)(OH2) is a mixture of spins (⟨S²⟩ is 2.46, against 2.00 for a pure triplet), which makes B2GP-PLYP-D3(BJ) less sure. Its own record has more doubts.", "ωB97M-V": 0.95, "PBE0-D3(BJ)": 0.99, "r²SCAN-D4": 1.24, "B2GP-PLYP-D3(BJ)": 1.1}, {"member": "RhCp(CO)(OH2)", "note": "RhCp(CO)(OH2)⁻ has 1 stretched or broken Rh–O bond (3.44 Å). Without the long bond, its pieces are C6H5ORh (Hirshfeld charge -0.89) and OH2 (Hirshfeld charge -0.11). So this value isn't comparable with an intact ion's.", "ωB97M-V": 1.16, "PBE0-D3(BJ)": 1.27, "r²SCAN-D4": 1.33, "B2GP-PLYP-D3(BJ)": 1.3}, {"member": "IrCp(CO)(OH2)", "note": "IrCp(CO)(OH2)⁻ has 1 stretched or broken Ir–O bond (3.46 Å). Without the long bond, its pieces are C6H5IrO (Hirshfeld charge -0.87) and OH2 (Hirshfeld charge -0.13). So this value isn't comparable with an intact ion's.", "ωB97M-V": 1.22, "PBE0-D3(BJ)": 1.32, "r²SCAN-D4": 1.42, "B2GP-PLYP-D3(BJ)": 1.35}], "agreement": {"margin": 0.05, "all methods": {"on_each_member's_sign": {"agree": 4, "disagree": 0}, "on_each_pair's_order": {"agree": 5, "disagree": 0, "too_close_to_tell": 1}}, "PBE0-D3(BJ) against ωB97M-V": {"on_each_member's_sign": {"agree": 4, "disagree": 0}, "on_each_pair's_order": {"agree": 5, "disagree": 0, "too_close_to_tell": 1}, "mean_difference": 0.108, "mean_absolute_difference_as_percent_of_the_mean_size": 10.7, "mean_absolute_difference_in_changes_between_members_as_percent_of_their_mean_size": 23.5}, "r²SCAN-D4 against ωB97M-V": {"on_each_member's_sign": {"agree": 4, "disagree": 0}, "on_each_pair's_order": {"agree": 6, "disagree": 0}, "mean_difference": 0.287, "mean_absolute_difference_as_percent_of_the_mean_size": 28.7, "mean_absolute_difference_in_changes_between_members_as_percent_of_their_mean_size": 57.4}, "B2GP-PLYP-D3(BJ) against ωB97M-V": {"on_each_member's_sign": {"agree": 4, "disagree": 0}, "on_each_pair's_order": {"agree": 5, "disagree": 0, "too_close_to_tell": 1}, "mean_difference": 0.095, "mean_absolute_difference_as_percent_of_the_mean_size": 11.5, "mean_absolute_difference_in_changes_between_members_as_percent_of_their_mean_size": 31.7}}}, {"quantity": "the peak of the total cross section for ionisation by electrons, in Å²", "methods_and_checks": ["The binary-encounter-Bethe (BEB) model, on PySCF's Hartree–Fock orbitals with its threshold moved to DFT's ionisation energy, or on G₀W₀'s levels from ωB97X-D3(BJ). Both have core potentials beyond Ne. On 1 measured peak cross section of a transition metal's compound, BEB on Hartree–Fock's levels is off by 0.30 Å² (2.0%), but that is too few to judge."], "members": [{"member": "MnCp(CO)(OH2)", "note": "The methods disagree on the spin of MnCp(CO)(OH2): the triplet is lower in r²SCAN-D4, by up to 0.25 eV. The relaxed MnCp(CO)(OH2) is taken as the quintet in every method. In the reference determinant of B2GP-PLYP-D3(BJ), MnCp(CO)(OH2) is a mixture of spins (⟨S²⟩ is 6.77, against 6.00 for a pure quintet), which makes B2GP-PLYP-D3(BJ) less sure.", "BEB on Hartree–Fock's levels": 19.0, "BEB on G₀W₀'s levels": 22.4}, {"member": "CoCp(CO)(OH2)", "note": "The methods disagree on the spin of CoCp(CO)(OH2): the singlet is lower in B2GP-PLYP-D3(BJ), by up to 0.37 eV. The relaxed CoCp(CO)(OH2) is taken as the triplet in every method. In the reference determinant of B2GP-PLYP-D3(BJ), CoCp(CO)(OH2) is a mixture of spins (⟨S²⟩ is 2.46, against 2.00 for a pure triplet), which makes B2GP-PLYP-D3(BJ) less sure.", "BEB on Hartree–Fock's levels": 18.6, "BEB on G₀W₀'s levels": 22.3}, {"member": "RhCp(CO)(OH2)", "BEB on Hartree–Fock's levels": 21.8, "BEB on G₀W₀'s levels": 26.1}, {"member": "IrCp(CO)(OH2)", "BEB on Hartree–Fock's levels": 22.5, "BEB on G₀W₀'s levels": 26.8}], "agreement": {"BEB on G₀W₀'s levels against BEB on Hartree–Fock's levels": {"on_each_member's_sign": {"agree": 4, "disagree": 0}, "on_each_pair's_order": {"agree": 6, "disagree": 0}, "mean_difference": 3.92, "mean_absolute_difference_as_percent_of_the_mean_size": 19.2, "mean_absolute_difference_in_changes_between_members_as_percent_of_their_mean_size": 22.8}}}, {"quantity": "the mean static electronic polarisability, in Å³", "methods_and_checks": ["ωB97M-V without its VV10 term, in PySCF, with all electrons in x2c-TZVPPall and diffuse functions. The polarisability is the electronic part alone, from the dipole in small static fields. The check that follows covers only the members that are marked as within it. On 16 measured polarisabilities (of hydrides, halides, three metallocenes and OsO4), ωB97M-V is off by a mean of 0.31 Å³ (3.6%), which passes the limit of 6% that was set beforehand, as do its trends."], "members": [{"member": "MnCp(CO)(OH2)", "note": "The methods disagree on the spin of MnCp(CO)(OH2): the triplet is lower in r²SCAN-D4, by up to 0.25 eV. The relaxed MnCp(CO)(OH2) is taken as the quintet in every method. In the reference determinant of B2GP-PLYP-D3(BJ), MnCp(CO)(OH2) is a mixture of spins (⟨S²⟩ is 6.77, against 6.00 for a pure quintet), which makes B2GP-PLYP-D3(BJ) less sure.", "ωB97M-V": 17.4}, {"member": "CoCp(CO)(OH2)", "note": "The methods disagree on the spin of CoCp(CO)(OH2): the singlet is lower in B2GP-PLYP-D3(BJ), by up to 0.37 eV. The relaxed CoCp(CO)(OH2) is taken as the triplet in every method. In the reference determinant of B2GP-PLYP-D3(BJ), CoCp(CO)(OH2) is a mixture of spins (⟨S²⟩ is 2.46, against 2.00 for a pure triplet), which makes B2GP-PLYP-D3(BJ) less sure.", "ωB97M-V": 15.8}, {"member": "RhCp(CO)(OH2)", "ωB97M-V": 16.6}, {"member": "IrCp(CO)(OH2)", "ωB97M-V": 16.8}]}]}